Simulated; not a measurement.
{"formula": "CaPd(PO4)2", "space_group": "P-3", "property": "refractive index and optical absorption", "method": {"name": "r²SCAN by independent particles, moved to HSE06's gap, without excitons, local fields, phonons or spin–orbit coupling", "program": "dft", "known_error": "In our tests on 54 crystals with direct gaps over 1.2 eV, it missed the refractive index measured below the gap by 3% on average, while Abbe numbers were about a quarter too high, and absorption near the edge was often only half the measured."}, "notes": ["If this gap lies between the filled and the empty d levels of Pd, excitations within that shell can absorb light far below it.", "The onsets share the error of HSE06's gap. We have no test on such crystals, and in our tests on nine compounds of Pd, Pt or Ir without moments, none an oxide, fluoride or chloride, HSE06 missed the measured gap by 0.3 eV on average, either way.", "Coordinates of k are in the reciprocal axes of the conventional cell.", "The remaining notes are on the crystal's structure and ground state.", "In our tests on compounds of Rh, Ir, Pd, Pt or Au with oxygen or a halogen, the gap in r²SCAN was typically 30 to 50% narrower than HSE06's, which may itself be too wide."], "structure": {"cell": {"a": 4.72, "c": 7.123}, "sites": [["Ca", "1a", 0, 0, 0], ["Pd", "1b", 0, 0, 0.5], ["P", "2d", "1/3", "2/3", 0.2569], ["O", "2d", "1/3", "2/3", 0.045], ["O", "6g", 0.0369, 0.3376, 0.3212]], "relaxed_in": "r²SCAN", "starting_structure": "a calculated one from the Alexandria database"}, "values": {"refractive_index_at_long_wavelengths": 2.14, "electronic_permittivity": 4.6, "refractive_index_at_589_nm": 2.31, "refractive_index_at_589_nm_by_polarisation": {"across c": 2.24, "along c": 2.43}, "birefringence_at_long_wavelengths": 0.149, "birefringence_at_589_nm": 0.185, "abbe_number": 7.9, "onset_of_direct_absorption_at_1_per_μm_eV": 3.29, "onset_above_band_gap_eV": 0.13, "onset_of_direct_absorption_at_10_per_μm_eV": 3.3, "direct_absorption_at_589_nm_per_μm": 0, "efficiency_of_an_ideal_solar_cell_0.5_μm_thick_by_direct_absorption_percent": 2.2}, "ground_state": {"method": "r²SCAN", "program": "dft", "energy_above_hull_meV_per_atom": 61, "magnetic_order": "none"}, "notes_on_the_results": {"notes": ["Every transition is moved up by 1.09 eV, which makes the least direct gap 3.29 eV, as in HSE06. The band gap in HSE06 is 3.16 eV, and without phonons nothing is absorbed between the two.", "The transition across r²SCAN's least direct gap, at a point near k = (0.27, 0.3, 0.32), is weak: its Kane energy 2|p|²/m is 0.20 eV, as a mean over polarisations (0.30 across c and 0.00 along c). No transition at that point up to 3.0 eV higher has a mean Kane energy of 1 eV. But absorption is strong just above that gap, so the transition across the least direct gap doesn't describe the edge.", "Up to 10 eV, the mean ε₂, smoothed by 0.1 eV, has 5 peaks, of which the lowest in energy and the most prominent are 8.3 at 3.5 eV, 5.4 at 4.1 eV, 4.8 at 5.1 eV and 3.2 at 9.1 eV.", "Sunlight (AM1.5G) offers 1.2 mA/cm² above the band gap of 3.16 eV, of which a film 500 nm thick on a mirror, with no reflection at its front, absorbs 0.9 by direct transitions. With only the radiative loss of a perfect absorber with that gap, a film's efficiency would be 2.2%."]}, "run_times": {"this_property": ["HSE06 single point with band energies (12 atoms, 81 k-points, bands at 7 k-points): 18 s on 16 vCPUs (AMD EPYC).", "r²SCAN single point with independent-particle optics (12 atoms, 150 k-points, 75-point k-mesh for the optics, 86 bands, k·p interpolation between the k-points): 26 s on 4 vCPUs (AMD EPYC).", "r²SCAN single point with independent-particle optics (12 atoms, 150 k-points, 1 k-point for the optics, 27 empty bands): 10 s on 4 vCPUs (AMD EPYC).", "Together these used 7.2 vCPU-minutes."]}}